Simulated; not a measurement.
{"formula": "La4CoSb", "space_group": "P2_1/m", "property": "altermagnetism and spin splitting", "method": {"name": "r²SCAN", "program": "dft", "known_error": "Its classing of a given order agreed with a second analysis for all 137 antiferromagnets in our tests, so it is as sure as the calculated order and structure."}, "notes": ["The values leave out spin–orbit coupling.", "The remaining notes are on the crystal's structure and ground state.", "r²SCAN puts the magnetic metals Cr, Fe and Co too low in energy beside many of their compounds, so one that has been made can seem unstable, most of all where that element is among its competing phases."], "caution": "The crystal's structure or ground state is in some doubt; see the notes after the results.", "structure": {"cell": {"a": 6.36, "b": 7.049, "c": 8.452, "beta": 97.88}, "sites": [["La", "2e", 0.0712, 0.25, 0.0574], ["La", "2e", 0.8332, 0.25, 0.611], ["La", "4f", 0.4081, 0.4983, 0.7884], ["Co", "2e", 0.6446, 0.25, 0.9286], ["Sb", "2e", 0.2784, 0.25, 0.4419]], "relaxed_in": "r²SCAN", "starting_structure": "a calculated one from the Alexandria database"}, "values": {"is_altermagnet": false, "largest_spin_moment_within_a_sphere_μB": 0.11}, "ground_state": {"method": "r²SCAN", "program": "dft", "energy_above_hull_meV_per_atom": 79, "magnetic_order": "antiferromagnetic"}, "notes_on_the_results": {"notes": ["In the calculated order, spins are opposed in all of the La1–La1 pairs at 3.73 Å and in none of the La1–La2 pairs at 3.87 Å. An element's sites are numbered as they come in the structure. The real crystal's pattern can be another.", "It isn't an altermagnet, since an inversion takes one spin's atoms to the other's, which makes the two spins' bands the same at every k-point. None of the orders that were searched is one.", "The remaining notes are on the crystal's structure and ground state.", "Only some starts reach its moments, and DFT often gives such a metal moments that the real one lacks, so this one's may not be real."]}}